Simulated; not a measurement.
{"formula": "AgCd2AlS4", "space_group": "I-42m", "property": "piezoelectric response", "method": {"name": "r²SCAN, from the Berry phases and stresses of strained cells, the Born charges and the vibrations at Γ, at 0 K", "program": "dft", "known_error": "In our tests of r²SCAN on three crystals like wurtzite, d₃₃ was 2 to 20% from the measured one, and a soft crystal's coefficients, or those whose electrons' and atoms' parts largely cancel, can be much further off."}, "notes": ["The coefficients are the independent ones of one domain, in Voigt's notation, with x along a and y in the plane of a and b. e is for a held strain, and d for a free crystal.", "The remaining notes are on the crystal's structure and ground state.", "r²SCAN puts Cu's and Ag's filled d levels too high, so such a compound's gap is typically 0.6 to 1.1 eV too narrow, and can close."], "structure": {"cell": {"a": 5.821, "c": 10.988}, "sites": [["Ag", "2a", 0, 0, 0], ["Cd", "4d", 0, 0.5, 0.25], ["Al", "2b", 0, 0, 0.5], ["S", "8i", 0.227, 0.227, 0.3843]], "relaxed_in": "r²SCAN", "starting_structure": "a calculated one, made by putting other elements into a structure from the Materials Project or the Crystallography Open Database and relaxing it with the learned potential PET-OMat"}, "values": {"largest_longitudinal_e_C_per_m2": 0.37, "largest_longitudinal_d_pC_per_N": 6.9, "largest_shear_d_pC_per_N": 13.8, "size_of_hydrostatic_d_pC_per_N": 0.0, "largest_longitudinal_g_mV_m_per_N": 86.7, "largest_thickness_coupling_k2_percent": 1.7, "largest_shear_thickness_coupling_k2_percent": 6.1, "largest_clamped_film_e31f_C_per_m2": 0.39, "largest_harvesting_figure_GPa": 2.0, "e_C_per_m2": {"e14": -0.36, "e36": -0.23}, "d_pC_per_N": {"d14": -13.8, "d36": -8.2}, "elastic_constants_GPa": {"C11": 81.6, "C12": 57.2, "C13": 57.2, "C33": 75.0, "C44": 26.4, "C66": 28.0}}, "ground_state": {"method": "r²SCAN", "program": "dft", "energy_above_hull_meV_per_atom": 0, "magnetic_order": "none"}, "notes_on_the_results": {"notes": ["The longitudinal e is largest in size along (x, y, z) = (0.58, 0.58, 0.58), at −0.37 C/m². Of that, +0.67 comes from the electrons with the atoms held, and −1.04 from the atoms' shifts.", "A plate's most nearly longitudinal thickness vibration has a coupling k² of up to 1.7%, with the plate's normal along (x, y, z) = (0.57, 0.57, 0.58). Along it, the static permittivity with the cell held is 8.5, and the stiffness against stretching is 100 GPa. A shear thickness vibration's k² is up to 6.1%, with the normal along the lattice's [110].", "In a film that its substrate holds in the plane, the transverse coefficient e₃₁,f, which is the charge on its faces for a stretch in the plane, is up to 0.39 C/m² in size, with the film's normal along (x, y, z) = (0.56, 0.56, 0.61). The harvesting figure e₃₁,f²/ε is up to 2.0 GPa, with the normal along (x, y, z) = (0.56, 0.56, 0.61), where the film's relative permittivity is 8.7.", "In size, the largest longitudinal d is 6.9 pC/N, along (x, y, z) = (0.58, 0.58, 0.58). The largest voltage coefficient g of a plate with electrodes on its faces, which is d over the free crystal's permittivity, both along its normal, is 86.7 mV m/N, along (x, y, z) = (0.57, 0.57, 0.59). The largest shear coefficient of any cut is 13.8 pC/N in size, with the field along a, and the shear in the plane normal to the field. The crystal isn't polar, so an equal pressure on all sides gives no polarisation."]}, "run_times": {"this_property": ["r²SCAN DFPT Γ-point phonons, permittivity and Born charges with their ground state (8 atoms, 75 k-points, 144-point k-mesh for the field's response in a reduced basis): 1.8 min on 16 vCPUs (AMD EPYC).", "r²SCAN single point with Berry-phase polarisation, 5 runs (8 atoms, 6×6×6 k-mesh): 20 to 68 s each on 4 vCPUs, summing to 2.9 min.", "Together these used 40 vCPU-minutes."]}}